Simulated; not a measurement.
{"formula": "Fr3Ge2Cl7", "space_group": "I4/mmm", "property": "refractive index and optical absorption", "method": {"name": "r²SCAN+rVV10 by independent particles, moved to HSE06's gap, without excitons, local fields, phonons or spin–orbit coupling", "program": "dft", "known_error": "In our tests on 54 crystals with direct gaps over 1.2 eV, it missed the refractive index measured below the gap by 3% on average, while Abbe numbers were about a quarter too high, and absorption near the edge was often only half the measured."}, "notes": ["The onsets share the error of HSE06's gap. In our tests on 31 oxides and halides of Zn, Cd, Ga, In, Ge, Sn or Sb, HSE06's gap was nearly always narrower than the measured one, by 0.55 eV on average.", "If this is a halide perovskite, its gap with the coupling is far too narrow: in our tests by 0.5 eV with germanium, and in static cubic cells by 1.1 to 2.1 with tin and 1.5 with lead.", "Coordinates of k are in the reciprocal axes of the conventional cell.", "The remaining notes are on the crystal's structure and ground state.", "Nearly all the compounds of Fr from which the hull is built are copies of like elements' compounds, so a missing competing phase is likelier than usual.", "The gap of a halide in r²SCAN+rVV10 is typically 25 to 35% too narrow, by our tests."], "caution": "Some of these results are doubtful; see the notes after them.", "values": {"refractive_index_at_long_wavelengths": 2.12, "electronic_permittivity": 4.49, "refractive_index_at_589_nm": 2.32, "refractive_index_at_589_nm_by_polarisation": {"across c": 2.42, "along c": 2.11}, "birefringence_at_long_wavelengths": 0.173, "birefringence_at_589_nm": 0.313, "abbe_number": null, "onset_of_direct_absorption_at_1_per_μm_eV": 1.88, "onset_above_band_gap_eV": 0.0, "onset_of_direct_absorption_at_10_per_μm_eV": 2.71, "direct_absorption_at_589_nm_per_μm": 6.5, "efficiency_of_an_ideal_solar_cell_0.5_μm_thick_by_direct_absorption_percent": 25.3}, "structure": {"cell": {"a": 5.257, "c": 27.861}, "sites": [["Fr", "2a", 0, 0, 0], ["Fr", "4e", 0, 0, 0.183], ["Ge", "4e", 0, 0, 0.4036], ["Cl", "2b", 0, 0, 0.5], ["Cl", "4e", 0, 0, 0.3098], ["Cl", "8g", 0, 0.5, 0.095]], "relaxed_in": "r²SCAN+rVV10", "starting_structure": "a guess, made by putting other elements into another crystal's structure, with its cell estimated from like compounds, by learned potentials and a fit to DFT's volumes"}, "ground_state": {"method": "r²SCAN+rVV10", "program": "dft", "energy_above_hull_meV_per_atom": 24, "magnetic_order": "none"}, "notes_on_the_results": {"notes": ["Every transition is moved up by 0.46 eV, which makes the least direct gap 1.88 eV, as in HSE06. That is also its band gap.", "The transition across r²SCAN+rVV10's least direct gap, at the zone-boundary point k = (0.5, 0.5, 0), is allowed: its Kane energy 2|p|²/m is 3.62 eV, as a mean over polarisations (5.4 across c and 0.00 along c). Another strong transition lies only 0.04 eV higher, and isn't counted.", "Some polarisation reaches 1 per μm at 1.88 eV, and at 2.79 eV all of them do, a spread of 0.91 eV. By axis, it is first reached at 1.88 eV across c and 2.79 eV along c.", "Up to 9 eV, the mean ε₂, smoothed by 0.1 eV, has peaks of 3.3 at 3.5 eV, 3.5 at 4.3 eV and 2.7 at 5.5 eV.", "Light of 589 nm lies above the direct gap, so the index there is the real part of a complex one, which we haven't tested and which can change fast with the wavelength. The mean index doesn't rise from 656 nm to 486, where it is 2.58 and 2.33, so it has no Abbe number.", "Sunlight (AM1.5G) offers 17.5 mA/cm² above the band gap of 1.88 eV, of which a film 500 nm thick on a mirror, with no reflection at its front, absorbs 17.4. With only the radiative loss of a perfect absorber with that gap, a film's efficiency would be 25.3%.", "Spin–orbit coupling, which is left out, narrows the least direct gap by 0.07 eV, and may move the onsets by as much."]}, "run_times": {"this_property": ["HSE06 single point with band energies (12 atoms, 49 k-points, bands at 2 k-points): 23 s on 32 vCPUs (Intel Xeon).", "r²SCAN+rVV10 single point with independent-particle optics, 2 runs (12 atoms, 49 k-points): 46 s (1 k-point for the optics, 20 empty bands) and 7.1 min (67 empty bands, k·p interpolation between the k-points) on 4 vCPUs (Intel Xeon).", "Together these used 44 vCPU-minutes."]}}